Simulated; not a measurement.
{"formula": "Zr3N4", "space_group": "I-43d", "property": "an insulator's quasiparticle gap, as photoemission measures it", "method": {"name": "G₀W₀, starting from the crystal as relaxed in r²SCAN", "program": "dft", "settings": {"start": "PBE"}, "as_run": ["G₀W₀ from PBE, by the DFT code, on the structure that r²SCAN relaxed in the DFT code, with the screening's full dependence on frequency and without spin–orbit coupling or phonons."], "by_quantity": ["band gap, least direct gap: G₀W₀ from PBE"], "in_general": "One step of many-body perturbation theory corrects a starting functional's band edges for screened exchange and correlation. Excitons, phonons and spin–orbit coupling, which usually lower absorption edges, are left out. Started from r²SCAN it averaged 0.1 eV above 24 simple solids' measured gaps, and started from HSE06 0.3, scattering by 0.2. From r²SCAN, shallow filled d levels left gaps too narrow, by 1.4 eV in CuCl and 0.5 in ZnO, probably partly because our basis is incomplete. The DFT code calculates the quasiparticle levels. Our own scripts extrapolate them in plane waves and k-points, interpolate the corrections onto the crystal's denser bands, and for heavy atoms may estimate spin–orbit coupling from its effect in r²SCAN.", "caveats": ["One step of GW depends on its start. From PBE it usually leaves gaps too narrow, most with shallow filled d levels, or where it more than doubles PBE's gap."]}, "notes": ["G₀W₀ from PBE, by the DFT code, on the structure that r²SCAN relaxed in the DFT code, with the screening's full dependence on frequency and without spin–orbit coupling or phonons."], "structure": {"cell": {"a": 6.776}, "sites": [["Zr", "12a", 0.375, 0, 0.25], ["N", "16c", 0.0647, 0.0647, 0.0647]], "relaxed_in": "r²SCAN", "starting_structure": "a measured one from the Crystallography Open Database"}, "values": {"band_gap_by_G₀W₀_from_PBE_in_eV": 1.46, "least_direct_gap_by_G₀W₀_from_PBE_in_eV": 1.46, "excess_of_the_least_direct_gap_over_the_band_gap_by_G₀W₀_from_PBE_in_eV": 0}, "notes_on_the_results": {"notes": ["Band gap by G₀W₀: 1.46 eV, direct, at Γ.", "In PBE, G₀W₀'s two edge states lie 0.68 eV apart. With bare exact exchange in place of PBE's exchange and correlation they would lie 8.2 eV apart, so screening takes back 6.7 eV. The quasiparticles' weights Z are 0.76 at the top and 0.80 at the bottom.", "Convergence: 125 k-points, with the screening and the empty bands cut off at 100 eV, give an unconverged 1.10 eV. Extrapolating the mesh, from 64 and 125 points, changes that by 0.00 eV. Extrapolating the basis, by runs with harder PAW files and cutoffs of up to 260 eV on a coarser mesh, and by a remainder that is fitted to higher cutoffs in small cells, changes it by +0.36 eV. The numerical error is about ±0.07 eV, mostly from the basis.", "Spin–orbit coupling narrows r²SCAN's gap by 0.03 eV."], "on_the_method": {"caveats": ["The numerical error is about ±0.07 eV, mostly from the basis."], "uncertainty_of_the_calculation": {"band gap": "0.07 eV"}}}, "run_times": {"this_calculation": ["G₀W₀@PBE quasiparticle energies with their ground state, 5 runs (14 atoms): from 30 s (2×2×2 k-mesh, 409 bands, 100 eV screening cutoff) to 4.6 min (2×2×2 k-mesh, 1,537 bands, 260 eV screening cutoff) on 4 vCPUs (AMD EPYC), summing to 11 min.", "G₀W₀@PBE quasiparticle energies with their ground state (14 atoms, 5×5×5 k-mesh, 409 bands, 100 eV screening cutoff): 4.0 min on 16 vCPUs (Intel Xeon).", "r²SCAN single point with band energies (14 atoms, 4×4×4 k-mesh, bands at 13 k-points): 6 s on 4 vCPUs (AMD EPYC).", "r²SCAN+SOC single point with band energies (14 atoms, 4×4×4 k-mesh, with a search for the band edges over many further k-points): 6 s on 16 vCPUs (AMD EPYC).", "Together these used 1.8 vCPU-hours."]}}